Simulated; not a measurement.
{"formula": "MoPt6In", "space_group": "P4/mmm", "property": "orbital make-up of the electronic states", "method": {"name": "r²SCAN, with Löwdin's projections of the states", "program": "our DFT code", "known_error": "In our tests on 61 crystals, our DFT code and VASP agreed within 0.05 eV on a centre and 1 point on a share nine times in ten, but another choice of orbitals often changes a share by 10 to 60% of itself, and typically moves a centre by 0.1 eV, or by 0.3 for an early metal's d and 0.7 for a metal's p."}, "notes": ["Our DFT code projects the states on free atoms' orbitals, made orthogonal by Löwdin's method, and our own script averages over energy, so counts and shares are approximate.", "A shell's centre is the mean energy of the middle 80% of its filled states, over all its element's atoms, and its marks are the means around their 10% and 90% points. Its count includes its share of the bonds, so a formally empty shell has one too.", "Energies are from the Fermi level, and states are counted down to −12 eV, or −17 for Mo 4d, In 5s and In 5p. A shell may have gaps between its marks, so its centre is a mean and needn't be a level. Weight in a distant band can pull a mark far out, and the centre too.", "Densities of states are of both spins, and are converged to about 5%, except beside narrow peaks and in dips. Those at the Fermi level are averaged over about 0.1 eV, so beside a steep edge they take in its tail.", "The rest of the states lies in shells that aren't named, such as most elements' outer s, or in no orbital, as between the atoms. Most metals' empty p shells aren't projected on, so their neighbours' counts and shares take in part of that weight.", "These states are calculated without spin–orbit coupling, which would split In 5p and Pt 5d.", "The remaining notes are on the crystal's structure and ground state.", "r²SCAN can give a metal moments that are too large, or that the real one lacks, and can choose the wrong order."], "caution": "The crystal's structure or ground state is in some doubt; see the notes after the results.", "values": {"filled_shells": {"Mo 4d": {"electrons_per_atom": 5.0, "centre_eV": -3.64, "lower_mark_eV": -6.7, "upper_mark_eV": -0.6}, "Pt 5d": {"electrons_per_atom": 8.9, "centre_eV": -3.78, "lower_mark_eV": -6.3, "upper_mark_eV": -1.3}, "In 5s": {"electrons_per_atom": 1.2, "centre_eV": -6.86, "lower_mark_eV": -9.6, "upper_mark_eV": -1.6}, "In 5p": {"electrons_per_atom": 2.1, "centre_eV": -4.97, "lower_mark_eV": -8.0, "upper_mark_eV": -1.7}}, "states_at_the_fermi_level_per_eV_per_atom": 0.54, "mean_states_per_eV_per_atom_in_ranges_from_the_fermi_level": {"−1.5 to 0 eV": 0.66, "−0.3 to 0 eV": 0.53, "0 to 0.3 eV": 0.58, "0 to 1.5 eV": 0.74}, "shares_at_the_fermi_level_percent": {"Pt 5d": 62, "Mo 4d": 29, "In 5p": 5, "the rest": 4}, "states_at_the_fermi_level_per_eV_per_atom_of_its_element": {"Mo 4d": 1.28, "Pt 5d": 0.44, "In 5s": 0.015, "In 5p": 0.21}}, "structure": {"cell": {"a": 3.971, "c": 7.992}, "sites": [["Mo", "1a", 0, 0, 0], ["Pt", "1c", 0.5, 0.5, 0], ["Pt", "1d", 0.5, 0.5, 0.5], ["Pt", "4i", 0, 0.5, 0.2383], ["In", "1b", 0, 0, 0.5]], "relaxed_in": "r²SCAN", "starting_structure": "a calculated one from the Alexandria database"}, "ground_state": {"method": "r²SCAN", "program": "our DFT code", "energy_above_hull_meV_per_atom": 20, "magnetic_order": "ferromagnetic", "kind_of_order_is_decided_in_this_method": false}, "notes_on_the_results": {"notes": ["Within 1.5 eV of the Fermi level the density of states, per eV and atom and averaged over about 0.1 eV, is highest (1.15) at the lower end of that range. Within 1.5 eV of the Fermi level it is lowest (0.38) at the upper end of that range.", "The remaining notes are on the crystal's structure and ground state.", "The magnetic order is undecided, since the lowest states are too close to rank with confidence."]}, "run_times": {"this_property": ["Our DFT code, r²SCAN single point with density of states (8 atoms, 405 k-points, 2,601-point k-mesh for the density of states, spin-polarised): 37 s on 16 vCPUs (AMD EPYC)."]}}